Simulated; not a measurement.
{"formula": "SrBi2Nb2O9", "space_group": "Cmc2_1", "property": "relaxed structure and ground state", "method": {"name": "r²SCAN", "program": "ABINIT 10.8.3", "in_general": "The crystal is relaxed with density functional theory in ABINIT, a plane-wave PAW code, using r²SCAN, a meta-GGA functional, with spin. DFT starts from a learned potential's guess (PET-MAD or PET-OMat) where that lies near the starting structure, and from the starting structure too where the guess goes far. A few collinear magnetic orders are tried wherever a moment survives, and the relaxation keeps the starting symmetry unless such an order lowers it. All this is at 0 K, for perfectly ordered crystals, without zero-point energy, spin–orbit coupling, a Hubbard U or long-range dispersion forces. ABINIT's PAW files are the JTH set, which was made with PBE.", "caveats": ["Spin–orbit coupling, which is left out, may narrow this gap. In our tests on 266 insulators with bismuth, pooled over methods from PBE and r²SCAN to hybrids and G₀W₀, it took 0.45 eV off the gap in the median, and up to 1.7.", "With this program's PAW files, the formation energies of some oxides, nitrides and fluorides lay 0.04 to 0.07 eV per atom from another program's in tests."]}, "structure": {"cell": {"a": 24.989, "b": 5.571, "c": 5.587}, "sites": [["Sr", "4a", 0, 0.25, 0], ["Bi", "8b", 0.1997, 0.2189, 0.0765], ["Nb", "8b", 0.0834, 0.2504, 0.4966], ["O", "4a", 0, 0.2972, 0.4644], ["O", "8b", 0.0675, 0.0184, 0.7381], ["O", "8b", 0.0847, 0.476, 0.2], ["O", "8b", 0.1566, 0.183, 0.4618], ["O", "8b", 0.25, 0.4803, 0.2822]], "relaxed_in": "r²SCAN", "starting_structure": "a calculated one from the Materials Project", "before_relaxation": {"space_group": "Cmc2_1", "cell": {"a": 25.405, "b": 5.648, "c": 5.688}, "sites": [["Sr", "4a", 0, 0.2484, 0], ["Bi", "8b", 0.2003, 0.2138, 0.0822], ["Nb", "8b", 0.0827, 0.2513, 0.4919], ["O", "4a", 0, 0.3065, 0.4506], ["O", "8b", 0.0653, 0.0242, 0.7326], ["O", "8b", 0.0863, 0.471, 0.1856], ["O", "8b", 0.1551, 0.1689, 0.4544], ["O", "8b", 0.2493, 0.4784, 0.291]]}}, "values": {"volume_Å3_per_atom": 13.89, "density_g_per_cm3": 7.13, "formation_energy_eV_per_atom": -2.496, "band_gap_eV": 2.79, "least_direct_gap_eV": 2.79, "magnetic_order": "none"}, "notes_on_the_results": {"notes": ["Relaxed SrBi₂Nb₂O₉: space group Cmc2_1, 28 atoms in the primitive cell, 13.89 Å³ per atom, 7.13 g/cm³", "Neighbours: Sr has 12 O at 2.53 to 3.10 Å [SrO₁₂ cuboctahedron]. Bi has 6 O at 2.16 to 2.66 Å. Nb has 6 O at 1.88 to 2.12 Å [NbO₆ octahedron, uneven bonds, angles 81 to 102°]. O1 has 2 Nb at 2.11 Å (163° apart) and 4 Sr (2 at 2.53 to 2.61 and 2 at 3.00 to 3.06 Å). O2 has 2 Nb at 1.91 and 2.12 Å (157° apart) and 2 Sr at 2.58 and 2.62 Å. O3 has 2 Nb at 1.90 and 2.08 Å (164° apart) and 2 Sr at 2.70 and 3.10 Å. O4 has 1 Nb at 1.88 Å and 2 Bi at 2.42 and 2.57 Å. O5 has 4 Bi (3 at 2.16 to 2.35 and 1 at 2.66 Å). The shortest Sr–Nb distance is 3.47 Å, Bi–Bi 3.71 Å, Bi–Nb 3.74 Å, Nb–Nb 3.94 Å and Sr–Sr 3.94 Å.", "Formation energy: −2.496 eV per atom, from fcc Sr (space group Fm-3m, ferromagnetic in r²SCAN, unlike the real metal; the moments lower it by about 8 meV per atom), rhombohedral Bi (space group R-3m), bcc Nb (space group Im-3m) and O₂ molecules.", "Magnetism: no moments survive from a start with parallel spins.", "Band gap (r²SCAN): 2.79 eV, direct, at the zone-boundary point k = (1, 0, 0). The conduction bands are as low at Γ, to within 0.01 eV. Spin–orbit coupling, which is left out, may narrow this gap. In our tests on 266 insulators with bismuth, pooled over methods from PBE and r²SCAN to hybrids and G₀W₀, it took 0.45 eV off the gap in the median, and up to 1.7. Here k is in the reciprocal axes of the conventional cell."]}, "run_times": {"this_calculation": ["The learned potential PET-MAD, first guess at the structure, which DFT may not use (28 atoms): 14 s on 4 vCPUs (AMD EPYC).", "ABINIT, r²SCAN single point, 2 runs (28 atoms): 16 min (20 k-points, spin-polarised, light settings) and 16 min (60 k-points) on 16 vCPUs.", "The learned potential PET-OMat, finite-difference Hessian to precondition DFT's relaxation (28 atoms): 15 s on 4 vCPUs (AMD EPYC).", "ABINIT, r²SCAN relaxation (28 atoms, 20 k-points, 4 steps): 63 min on 16 vCPUs (AMD EPYC).", "ABINIT, r²SCAN single point with band energies (28 atoms, 36 k-points, bands at 53 k-points): 19 min on 16 vCPUs (AMD EPYC).", "Together these used 30 vCPU-hours."]}}